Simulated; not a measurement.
{"formula": "Ba2SmMoO6", "space_group": "P-1", "property": "orbital make-up of the electronic states", "method": {"name": "r²SCAN+U (U = 2.7 eV on Mo), with Löwdin's projections of the states", "program": "our DFT code", "known_error": "In our tests on eleven compounds of Cr to Ni, VASP's U, which acts on other orbitals than our DFT code's, gave the d states 1 to 9 points more of the valence edge, in one made the lowest empty state another band's, and moved the d states' centre up by up to 0.4 eV and the anion's p down by up to 0.6 in the five where those were compared, while another choice of orbitals often changes a share by 10 to 60% of itself."}, "notes": ["Our DFT code projects the states on free atoms' orbitals, made orthogonal by Löwdin's method, and our own script averages over energy, so counts and shares are approximate.", "A shell's centre is the mean energy of the middle 80% of its filled states, over all its element's atoms, and its marks are the means around their 10% and 90% points. Its count includes its share of the bonds, so a formally empty shell has one too.", "What a shell has below the lowest energy that is counted, as in the 2s bands of N, O and F, is left out, so its count can be short.", "Energies are from the valence-band top, and states are counted down to −12 eV, or −17 for Ba 5p. A shell may have gaps between its marks, so its centre is a mean and needn't be a level. Weight in a distant band can pull a mark far out, and the centre too.", "The U lowers the filled states of the shell that it acts on and raises the empty ones, so these figures depend on its size.", "The shares of the highest filled and the lowest empty state are means over any states that are degenerate with them. Those within 0.3 eV can differ, since a flatter band nearby can outweigh that state.", "The rest of the states lies in shells that aren't named, such as most elements' outer s, or in no orbital, as between the atoms. Most metals' empty p shells aren't projected on, so their neighbours' counts and shares take in part of that weight.", "The empty d shell of Ba is projected on for the shares, and not for the counts.", "The d shells of Ba and Sm are wide enough to take in part of the neighbours' states, so their weight in the filled states can be too high.", "These states are calculated without spin–orbit coupling, which would split Ba 5p.", "The remaining notes are on the crystal's structure and ground state.", "Sm is calculated as trivalent, with its 4f electrons held in the core, so their moment and levels are left out. Its PAW file is pslibrary's, regenerated with an added f projector that was set by agreement with VASP.", "Sm's empty 4f level may really lie below the conduction band, and narrow the gap.", "The gap in r²SCAN+U may be too narrow, but a U on Mo or W can also open a gap in a crystal that is really a metal.", "r²SCAN+U can choose the wrong magnetic order, or give one to a crystal that really has none.", "A U can give moments to a compound with one d electron that really has none, as it does the metal SrVO₃, and VO₂, whose ions really pair.", "With a U, an order of the d orbitals can distort a crystal far more than it really does."], "caution": "The crystal's structure or ground state is in some doubt; see the notes after the results.", "values": {"filled_shells": {"Ba 5p": {"electrons_per_atom": 5.9, "centre_eV": -12.36, "lower_mark_eV": -12.6, "upper_mark_eV": -11.7}, "Sm 5d": {"electrons_per_atom": 1.3, "centre_eV": -3.81, "lower_mark_eV": -5.6, "upper_mark_eV": -2.3}, "Mo 4d": {"electrons_per_atom": 3.4, "centre_eV": -4.78, "lower_mark_eV": -5.8, "upper_mark_eV": -1.0}, "O 2p": {"electrons_per_atom": 5.0, "centre_eV": -3.3, "lower_mark_eV": -5.2, "upper_mark_eV": -2.0}}, "shares_within_0.3_eV_of_the_valence_band_top_percent": {"Mo 4d": 46, "O 2p": 42, "Ba 5d": 5, "Sm 5d": 4, "the rest": 3}, "shares_within_0.3_eV_of_the_conduction_band_bottom_percent": {"Mo 4d": 63, "O 2p": 15, "Sm 5d": 14, "Ba 5d": 6, "the rest": 3}, "shares_of_the_highest_filled_state_percent": {"Mo 4d": 46, "O 2p": 44, "Ba 5d": 5, "the rest": 5}, "shares_of_the_lowest_empty_state_percent": {"Mo 4d": 63, "Sm 5d": 17, "O 2p": 12, "Ba 5d": 6, "the rest": 2}}, "structure": {"cell": {"a": 5.965, "b": 5.979, "c": 6.001, "alpha": 119.13, "beta": 119.22, "gamma": 91.1}, "sites": [["Ba", "2i", 0.2486, 0.746, 0.496], ["Sm", "1a", 0, 0, 0], ["Mo", "1e", 0.5, 0.5, 0], ["O", "2i", 0.23, 0.6976, 0.0008], ["O", "2i", 0.2737, 0.2768, 0.5314], ["O", "2i", 0.3019, 0.2303, 0.9835]], "relaxed_in": "r²SCAN+U (U = 2.7 eV on Mo)", "starting_structure": "a measured one from the Crystallography Open Database"}, "ground_state": {"method": "r²SCAN+U", "program": "our DFT code", "energy_above_hull_meV_per_atom": 0, "magnetic_order_without_4f_moments": "antiferromagnetic"}, "notes_on_the_results": {"notes": ["The highest energy at which Ba 5p holds most of the states is −12.11 eV, and the next band begins 5.70 eV above that.", "The remaining notes are on the crystal's structure and ground state.", "The crystal's relaxation began in space group Fm-3m with 10 atoms in the primitive cell, and didn't keep that symmetry.", "The electrons with a U may settle in several states, and this is the lowest that a search found in this cell."]}, "run_times": {"this_property": ["Our DFT code, r²SCAN+U single point with density of states, 2 runs (20 atoms, 100 k-points, 630-point k-mesh for the density of states, spin-polarised): 3.7 to 4.3 min each on 16 vCPUs (AMD EPYC).", "Of these, the runs added for the analysis of the shells (methods run: r²SCAN+U) used 59 vCPU-minutes.", "Of these, the runs added for the analysis of the band edges (methods run: r²SCAN+U) used 68 vCPU-minutes.", "A calculation may also rest on runs that weren't added for it."]}}